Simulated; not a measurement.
{"formula": "Ga6(BO3)5F3", "space_group": "P6_3/m", "property": "band gap", "method": {"name": "HSE06, without phonons or spin–orbit coupling, but for the values that name the coupling", "program": "dft"}, "notes": ["HSE06's band edges were sought on its k-mesh, at points where the ground state's bands lie at or near their edges, and where its own levels pointed to a narrower gap. So a place that symmetry doesn't fix is usually taken from those bands, and is only rough.", "Coordinates of k are in the reciprocal axes of the conventional cell."], "values": {"band_gap_eV": 6.62, "gap_type": "indirect", "valence_top_at": "near k = (0.07, 0.33, 0)", "conduction_bottom_at": "Γ", "least_direct_gap_eV": 6.68, "least_direct_gap_at": "Γ", "band_gap_with_spin_orbit_eV": 6.62}, "structure": {"cell": {"a": 8.759, "c": 8.458}, "sites": [["Ga", "12i", 0.0133, 0.3493, 0.074], ["B", "4f", "1/3", "2/3", 0.5513], ["B", "6h", 0.2333, 0.2295, 0.25], ["O", "6h", 0.3049, 0.1214, 0.25], ["O", "12i", 0.085, 0.8054, 0.1067], ["O", "12i", 0.1538, 0.5635, 0.5529], ["F", "6h", 0.1133, 0.5052, 0.25]], "relaxed_in": "r²SCAN", "starting_structure": "a guess, made by putting other elements into another crystal's structure, and relaxing or resizing it with learned potentials"}, "ground_state": {"method": "r²SCAN", "program": "dft", "energy_above_hull_meV_per_atom": 0, "band_gap_eV": 5.4, "magnetic_order": "none"}, "notes_on_the_results": {"notes": ["Spin–orbit coupling doesn't change the gap in r²SCAN on this structure, and so is taken not to change HSE06's."], "on_the_method": {"known_error": "In our tests on 19 crystals other than halides to which it gave over 6 eV, HSE06 missed the measured gap, mostly an edge of absorption, by 0.65 eV on average, and was usually too narrow."}}, "run_times": {"this_property": ["HSE06 single point with band energies (58 atoms, 3×3×3 k-mesh, bands at 5 k-points): 51 s on 32 vCPUs (AMD EPYC).", "r²SCAN+SOC single point with band energies (58 atoms, 3×3×3 k-mesh, with a search for the band edges over many further k-points): 29 s on 16 vCPUs (AMD EPYC).", "Together these used 35 vCPU-minutes.", "Of these, the runs added for a study of the band edges with spin–orbit coupling (methods run: r²SCAN+SOC) used 7.7 vCPU-minutes.", "A calculation may also rest on runs that weren't added for it."]}}